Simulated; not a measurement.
{"formula": "Sr8RhAg2", "space_group": "C2/m", "property": "orbital make-up of the electronic states", "method": {"name": "r²SCAN+rVV10, with Löwdin's projections of the states", "program": "our DFT code", "known_error": "In our tests on 61 crystals, our DFT code and VASP agreed within 0.05 eV on a centre and 1 point on a share nine times in ten, but another choice of orbitals often changes a share by 10 to 60% of itself, and typically moves a centre by 0.1 eV, or by 0.3 for an early metal's d and 0.7 for a metal's p."}, "notes": ["Our DFT code projects the states on free atoms' orbitals, made orthogonal by Löwdin's method, and our own script averages over energy, so counts and shares are approximate.", "The remaining notes are on the crystal's structure and ground state.", "r²SCAN+rVV10 can give a metal moments that are too large, or that the real one lacks, and can choose the wrong order."], "caution": "Some of these results are doubtful; see the notes after them.", "structure": {"cell": {"a": 14.619, "b": 7.992, "c": 8.134, "beta": 89.21}, "sites": [["Sr", "4i", 0.1961, 0, 0.8919], ["Sr", "4i", 0.2956, 0, 0.3947], ["Sr", "8j", 0.042, 0.2473, 0.2434], ["Rh", "2a", 0, 0, 0], ["Ag", "4i", 0.0935, 0, 0.5488]], "relaxed_in": "r²SCAN+rVV10", "starting_structure": "a calculated one from the Alexandria database"}, "values": {"filled_shells": null, "shares_at_the_fermi_level_percent": null}, "ground_state": {"method": "r²SCAN+rVV10", "program": "our DFT code", "energy_above_hull_meV_per_atom": 68, "magnetic_order": "ferromagnetic", "kind_of_order_is_decided_in_this_method": false}, "notes_on_the_results": {"notes": ["A run for this analysis departs from the ground state's: a moment differs by 0.76 μB. So one of the two isn't converged, or they are in different states. For that reason its figures, which follow, don't count as the crystal's values. Filled states per atom, of the shells that this analysis covers, with their centre, and in brackets their mean energies around the 10% and the 90% mark: Rh 4d, 9.2 electrons at −1.86 eV (−2.06 to −1.53); Ag 4d, 9.9 electrons at −5.04 eV (−5.52 to −4.65). Energies are from the Fermi level, and states are counted down to −12 eV. A shell may have gaps between its marks, and a little weight in a distant band can pull either one far out.", "A run for this analysis departs from the ground state's: a moment differs by 0.76 μB. So one of the two isn't converged, or they are in different states. For that reason its figures, which follow, don't count as the crystal's values. States at the Fermi level, per eV and per atom of each element: Sr 4d 0.503, Rh 4d 0.082 and Ag 4d 0.018. So the states there are 68% Sr 4d, 1% Rh 4d, 1% Ag 4d and 30% in other orbitals. The d shell of Sr is wide enough to take in part of its neighbours' states, so its share can be too high. All the states, of both spins, per eV and atom: 0.535 at the Fermi level. Below it they average 0.652 over 0.3 eV and 0.598 over 1.5 eV, and above it 0.900 and 1.050. Within 1.5 eV of the Fermi level, and averaged over about 0.1 eV, that density is highest (1.20) at the upper end of that range. It is lowest (0.47) at −1.45 eV.", "The remaining notes are on the crystal's structure and ground state.", "The magnetic order is undecided, since no order with opposed spins was tried."]}, "run_times": {"this_property": ["Our DFT code, r²SCAN+rVV10 single point with density of states, 6 runs (11 atoms, 800-point k-mesh for the density of states, spin-polarised): from 6.4 min (5×5×5 k-mesh) to 13 min (448 k-points) on 16 vCPUs (AMD EPYC), summing to 54 min.", "Our DFT code, r²SCAN+rVV10 single point with density of states, 2 runs (11 atoms, 448 k-points, 800-point k-mesh for the density of states, spin-polarised): 6.4 to 17 min each on 32 vCPUs.", "Together these used 27 vCPU-hours.", "Of these, the runs added for the analysis of the shells (methods run: r²SCAN+rVV10) used 16 vCPU-hours.", "Of these, the runs added for the analysis of the Fermi level (methods run: r²SCAN+rVV10) used 11 vCPU-hours.", "A calculation may also rest on runs that weren't added for it."]}}